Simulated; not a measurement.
{"series": "Al(CH3)2Cl* → Al(CH3)2* + Cl* on IrAl(110)", "what_changes": "the layer that covers the face", "about": "These values are gathered from the members' own records, and the series may have further members that aren't given here. A pair of members is compared in the methods that have both. The methods disagree on it if two put it in opposite orders, each by more than any stated margin, and it's otherwise too close to tell if one is within that margin. Signs are counted likewise. A percentage is null where the mean size is within the margin. Agreement between methods doesn't show that they're right.", "quantities": [{"quantity": "the top above the free molecule, in eV", "methods_and_checks": ["Plane-wave PAW DFT. rev-vdW-DF2 made the structures and vibrations, from starts that learned potentials proposed, and r²SCAN+rVV10, optB88-vdW and RPBE are single points on those structures. optB88-vdW is close kin to rev-vdW-DF2, so their agreement shows little. RPBE has no dispersion, so it binds large fragments too weakly, to the slab and to each other. A star marks what is adsorbed. Energies are electronic, with no zero-point energy unless they say so. PET-MAD ran with D3 dispersion. A covered cell keeps its whole layer, and no barrier to getting through that is counted. Against 15 barriers of small molecules on Ru, Rh, Ir and NiAl, derived from measurements (three are those of functionals that match molecular beams, one of them RPBE), the mean absolute error was 0.41 eV (46% of the mean size) in rev-vdW-DF2, 0.50 (55%) in r²SCAN+rVV10, 0.35 (39%) in optB88-vdW and 0.16 (18%) in RPBE. On average rev-vdW-DF2 put the 7 from the gas 0.56 eV (77%) too low, the 5 splittings on the surface 0.29 eV (31%) too low and the 3 recombinations 0.28 eV (22%) too high. In rev-vdW-DF2, 29 differences between them of over 0.2 eV (0.87 on average) were 58% off, and 86% had the right sign. So rev-vdW-DF2 missed our pass mark (0.2 eV and 25%, with differences under 50% off and 85% right in sign). RPBE met it. Trends between faces are barely tested. No measured case had a halogen, a precursor or a large ligand, or was on Mo or a silicide. That check is of clean faces. Among spectators only two values were checked, water's binding among O on Ru and CO's barrier to burning among O on Rh (with 0.44 of a layer, against the measured 0.5), and the mean absolute error was 0.18 eV (20% of the mean size) in rev-vdW-DF2, 0.33 (37%) in r²SCAN+rVV10, 0.18 (21%) in optB88-vdW and 0.27 (30%) in RPBE. These are too few for a pass."], "members": [{"member": "none", "note": "The Al–Cl distance is already 3.08 Å in the minimum before this saddle, which is past what counts as a bond.", "r²SCAN+rVV10": -1.7, "optB88-vdW": -1.31, "RPBE": -0.4}, {"member": "CH2CHCH2*, 3 in the cell, or 2.9 a nm²", "note": "Its own record lists doubts. ", "r²SCAN+rVV10": -0.81, "optB88-vdW": -0.5, "RPBE": 1.22}, {"member": "PF3*, 3 in the cell, or 2.9 a nm²", "note": "In DFT a rough band between a minimum of the reactants and one of the products showed no saddle above both, so the top is the highest minimum on it. Its own record lists doubts.", "rev-vdW-DF2": -1.24, "r²SCAN+rVV10": -1.55, "optB88-vdW": -1.28, "RPBE": 0.33}, {"member": "Al*, 4 in the cell, or 3.9 a nm²", "note": "Its own record lists doubts.", "rev-vdW-DF2": -1.36, "r²SCAN+rVV10": -1.56, "optB88-vdW": -1.44, "RPBE": -1.01}, {"member": "CH3*, 8 in the cell, or 7.8 a nm²", "note": "Its own record lists doubts. ", "rev-vdW-DF2": 1.84, "r²SCAN+rVV10": 1.67, "optB88-vdW": 1.77, "RPBE": 3.73}, {"member": "Cl*, 8 in the cell, or 7.8 a nm²", "note": "In DFT a rough band between a minimum of the reactants and one of the products showed no saddle above both, so the top is the highest minimum on it. Its own record lists doubts. ", "rev-vdW-DF2": 1.95, "r²SCAN+rVV10": 1.63, "optB88-vdW": 2.18, "RPBE": 3.98}, {"member": "F*, 10 in the cell, or 9.8 a nm²", "note": "Its own record lists doubts. ", "rev-vdW-DF2": -2.47, "r²SCAN+rVV10": -2.98, "optB88-vdW": -2.39, "RPBE": -0.96}, {"member": "Ir*, 16 in the cell, or 15.6 a nm²", "note": "Its own record lists doubts.", "rev-vdW-DF2": -2.05, "r²SCAN+rVV10": -2.27, "optB88-vdW": -2.08, "RPBE": -0.86}]}]}